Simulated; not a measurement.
{"formula": "Ir2InSi", "space_group": "P2/m", "property": "electric field gradients and quadrupole couplings", "method": {"name": "r²SCAN", "program": "dft", "known_error": "These runs use's own PAW data, which differ from the ground state's."}, "notes": ["The gradients are for atoms at rest. Vzz is the tensor's principal value of largest size. A coupling is the size of eQVzz/h, for the isotope's tabulated quadrupole moment Q (Stone, IAEA, INDC(NDS)-0833, 2021).", "Spin–orbit coupling is left out, which can move the gradients at and beside Ir and In. In our tests it moved some heavy elements' by next to nothing, and Bi's in Bi₂Se₃ by over half."], "caution": "Some of these results are doubtful; see the notes after them.", "structure": {"cell": {"a": 2.921, "b": 2.897, "c": 7.248, "beta": 96.62}, "sites": [["Ir", "2m", 0.4216, 0, 0.3027], ["In", "1b", 0, 0.5, 0], ["Si", "1f", 0, 0.5, 0.5]], "relaxed_in": "r²SCAN", "starting_structure": "a calculated one from the Alexandria database"}, "values": {"sites": {"Ir": {"Vzz_1e21_V_per_m2": 6.31, "asymmetry": 0.5, "Vzz_axis": "at 38° to its shortest bond (to Si)", "isotope": "191Ir", "quadrupole_coupling_size_MHz": 125, "highest_NQR_line_MHz": 64.8}, "In": {"Vzz_1e21_V_per_m2": -19.4, "asymmetry": 0.93, "isotope": "115In", "quadrupole_coupling_size_MHz": 362, "highest_NQR_line_MHz": 55.8}, "Si": {"Vzz_1e21_V_per_m2": -1.72, "asymmetry": 0.29}}}, "ground_state": {"method": "r²SCAN", "program": "dft", "energy_above_hull_meV_per_atom": 101, "magnetic_order": "none"}, "notes_on_the_results": {"notes": ["By Löwdin's projections in the DFT code, Ir's d orbitals hold 8.15 electrons, and dxy + dx²−y² − (dxz + dyz)/2 − dz² is +0.01, with z along the axis of Vzz. These counts move charge from anions to cations, so they compare only between sites with like neighbours, and to about 0.03 electron. A positive imbalance makes Vzz more positive, but uneven p orbitals, which aren't counted, often outweigh it.", "The gradient at Ir is less sure than the known error says.", "At In and Si, a coarser mesh of k-points may change the gradient by up to a quarter, or by 0.04 × 10²¹ V/m² where it is small.", "Where the asymmetry is near 1, Vzz's sign and axis say little."]}, "run_times": {"this_property": ["r²SCAN single point with electric field gradients (4 atoms, 16,200 k-points): 1.8 min on 16 vCPUs (Intel Xeon).", "r²SCAN single point with electric field gradients on a coarser k-mesh as a check (4 atoms, 6,210 k-points): 1.9 min on 4 vCPUs (Intel Xeon).", "r²SCAN single point (4 atoms, 3,528 k-points): 18 s on 16 vCPUs (Intel Xeon).", "Together these used 40 vCPU-minutes."]}}